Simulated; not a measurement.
{"formula": "C10H22MnN4O16P4", "space_group": "P-1", "property": "Bader charges", "method": {"name": "r²SCAN+U+rVV10 (U = 1.7 eV on Mn), with Bader's analysis of the density", "program": "our DFT code", "known_error": "In our tests on over 100 crystals, our DFT code's and VASP's mean charges of an element differed by 0.01 e in the median, and by about 0.3 e at most, in perchlorates, where our DFT code's match a calculation with all the electrons."}, "notes": ["Sites are numbered by element in the order of the structure's list, and are given only where an element's atoms differ by 0.05 e or more.", "A Bader charge is not an oxidation state: in a salt it's usually smaller, and in an alloy it also counts how the atoms share the space.", "Our own script averages the atoms' charges, and gives any maximum of the density on a bond between two like atoms of a non-metal or metalloid to those atoms.", "The remaining notes are on the crystal's structure and ground state.", "In our tests on oxides of divalent Mn or Ni, the gap in r²SCAN with a U was mostly too narrow, by up to 1.8 eV.", "r²SCAN+U+rVV10 can choose the wrong magnetic order, or give one to a crystal that really has none."], "caution": "The crystal's structure or ground state is in some doubt; see the notes after the results.", "structure": {"cell": {"a": 7.197, "b": 8.69, "c": 9.412, "alpha": 105.26, "beta": 108.71, "gamma": 98.05}, "sites": [["N", "2i", 0.1625, 0.9215, 0.4184], ["N", "2i", 0.2504, 0.8429, 0.624], ["H", "2i", 0.0128, 0.624, 0.5365], ["H", "2i", 0.0143, 0.6836, 0.9992], ["H", "2i", 0.095, 0.2807, 0.7324], ["H", "2i", 0.1631, 0.9936, 0.3457], ["H", "2i", 0.2465, 0.7554, 0.0408], ["H", "2i", 0.26, 0.8094, 0.834], ["H", "2i", 0.323, 0.5373, 0.3873], ["H", "2i", 0.3468, 0.5288, 0.0316], ["H", "2i", 0.3911, 0.4561, 0.6469], ["H", "2i", 0.4191, 0.0702, 0.6275], ["H", "2i", 0.4711, 0.9524, 0.8481], ["Mn", "1a", 0, 0, 0], ["C", "2i", 0.0262, 0.7761, 0.3816], ["C", "2i", 0.0804, 0.7271, 0.5117], ["C", "2i", 0.2969, 0.9606, 0.5653], ["C", "2i", 0.3668, 0.8327, 0.7776], ["C", "2i", 0.482, 0.6966, 0.7711], ["P", "2i", 0.3452, 0.2859, 0.3369], ["P", "2i", 0.3803, 0.2763, 0.016], ["O", "2i", 0.1174, 0.7845, 0.0338], ["O", "2i", 0.1895, 0.1235, 0.2482], ["O", "2i", 0.2302, 0.1119, 0.9382], ["O", "2i", 0.2302, 0.4264, 0.3219], ["O", "2i", 0.2622, 0.4157, 0.0137], ["O", "2i", 0.3366, 0.5417, 0.6991], ["O", "2i", 0.4626, 0.6991, 0.0567], ["O", "2i", 0.4693, 0.3117, 0.5084]], "relaxed_in": "r²SCAN+U+rVV10 (U = 1.7 eV on Mn)", "starting_structure": "a measured one from the Crystallography Open Database"}, "values": {"mean_charges_e": {"N": -1.35, "H": 0.41, "Mn": 1.63, "C": 0.34, "P": 3.61, "O": -1.44}, "charges_of_unlike_sites_e": {"H1": 0.16, "H2": 0.62, "H3": 0.17, "H4": 0.57, "H5": 0.65, "H6": 0.1, "H7": 0.66, "H8": 0.67, "H9": 0.62, "H10": 0.19, "H11": 0.09, "C1": 0.43, "C2": 0.4, "C3": 1.1, "C4": 0.35, "C5": -0.6, "O1": -1.28, "O2": -1.55, "O3": -1.55, "O4": -1.46, "O5": -1.48, "O6": -1.15, "O7": -1.53, "O8": -1.53}, "mean_basin_volumes_Å3": {"N": 12.4, "H": 3.4, "Mn": 9.9, "C": 9.1, "P": 3.5, "O": 16.9}}, "ground_state": {"method": "r²SCAN+U+rVV10", "program": "our DFT code", "energy_above_hull_meV_per_atom": 195, "magnetic_order": "ferromagnetic", "kind_of_order_is_decided_in_this_method": false}, "notes_on_the_results": {"notes": ["The remaining notes are on the crystal's structure and ground state.", "The magnetic order is undecided, since the lowest states are too close to rank with confidence. The spins lie 7.2 Å or more apart and hardly couple, so they would be paramagnetic at all but the lowest temperatures."]}, "run_times": {"this_property": ["Our DFT code, r²SCAN+U+rVV10 single point with Bader charges (57 atoms, 96 k-points, spin-polarised): 1.8 min on 16 vCPUs (AMD EPYC)."]}}